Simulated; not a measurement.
{"subject": "A step of wet etching: the Si–O bond of Si(CF₃)(OH)₂–OSiH₃, attacked in water by H₃O⁺ (hydrolysis), with 3 further water molecules", "context": "The cluster is a free molecule that stands for one site of a low-k film or a silane's monolayer, with no lattice to hold it. The etchant is met in acid baths. Clusters and etchants are crossed systematically, so this needn't be a workable etch, and one step's rate isn't a film's etch rate.", "cluster_smiles": "O[Si:1](O)(C(F)(F)F)[O:2][SiH3]", "etchant_smiles": "[OH3+:3]", "numbered_atoms": "1 is the centre, 2 leaves it, and 3 or an atom like it attacks. Protons on N, O, S and halogens are free to move, so the names are of the starting forms.", "total_charge": 1, "method": {"search": "A learned potential (OrbMol-v2), with a correction for the solvent that we fitted to DFT, searched at random for the complexes, intermediates and saddles, with protons passing directly or by way of the other molecules. It kept only paths on which the named etchant breaks the named bond, though a water may bind the centre too, and which leave the cluster's other bonds whole. So an attack by another of the molecules, on another bond or on a capping group may be faster. Most of that search ran on a quicker network that we taught to copy the potential, which then refined the lowest. All structures are closed shells, so no path by way of radicals, or of the solid's own electrons and holes, was searched.", "structures_and_vibrations": "B3LYP-D4 in PySCF, in a C-PCM continuum of water with SMD's radii (but at least 2 Å for metals), then converged the lowest candidates, followed each saddle downhill to both its ends by relaxations in short steps, and gave the vibrations, by differences of its forces. Its basis is def2-SVP on H to F, and def2-TZVP on heavier atoms without the main groups' f functions, with diffuse functions on N, chalcogens and halogens. Every structure, vibration and energy here is from DFT or beyond. ", "energies": "Final energies are single points by PySCF, in the def2-TZVPD basis with density fitting, in SMD's continuum of water at 25 °C, with SMD18's radii for Br and I and at least 2 Å for each metal. Elements past Kr have def2's scalar-relativistic core potentials, and there is no other relativity, no spin–orbit coupling and no counterpoise correction. The second continuum is C-PCM, with 1.2 times the van der Waals radii (1.32 Å for H, and at least 2.4 Å for metals) and no surface tensions. The values in a vacuum are on the same structures. There most ions with two or more negative charges don't bind their last electrons, which only the basis holds in. CCSD(T) is a composite estimate of its basis limit in a vacuum, with ωB97M-V's solvation energy added: Hartree–Fock in quadruple zeta, MP2's correlation extrapolated from triple and quadruple zeta (both by PySCF), and Psi4's DLPNO-CCSD(T) less its local MP2 in triple zeta, with its normal cut-offs, but for a tight one on pairs and looser ones on triples. The bases are jun-cc-pV(n+d)Z for H, B to F and Al to Cl, cc-pwCVnZ for the d block, and aug-cc-pwCVnZ less its highest diffuse shell for the heavier p block, with core potentials from Cu on. The d block's outer cores and the heavier p block's d shells are correlated, and other cores are frozen. On 14 small reactions of ours, the local approximation was 0.014 eV (0.6% of their mean size) from canonical CCSD(T) on average, and at most 0.04 eV (3%), and bound every complex a little too weakly.", "charges_and_bond_orders": "Charges, Wiberg's bond orders (both in intrinsic atomic orbitals) and frontier levels are ωB97M-V's in SMD. Atoms are numbered by their lines in that point's own structure, and angles are in degrees.", "free_energies": "A free energy adds to each method's energy the zero-point and thermal terms of a rigid rotor and harmonic oscillator, with Grimme's free-rotor entropy for soft modes, at 1 mol/L. Each state is the lowest arrangement that was found for it, with no symmetry number or entropy of conformers, so values are for one bond. Changes of conformer and of hydrogen bonds, the moves of protons away from an intermediate's centre or within the reactants' and products' complexes, and a metal's uptake of water are all taken to be fast.", "barriers_and_rates": "The barrier is the largest rise in free energy along the path, from the separate reactants, their complex, or any intermediate that is reached before that rise's top. B3LYP-D4, with estimated thermal terms, judges which minima off the path are so reached. But where such a minimum seemed deep enough to raise the barrier, and its way in lay within about 30 kJ/mol of that top, ωB97M-V at 25 °C settles it for all methods. Every method's barrier is along the path that is lowest by ωB97M-V, which needn't be its own lowest. Rates are Eyring's, with no tunnelling or recrossing. The continuum is that of pure water at 25 °C at every temperature, which is a rough stand-in for a hot or concentrated bath, and its own entropy is counted in the energy. Bringing molecules together costs a gas's entropy here, so a barrier from the separate reactants probably grows too fast with temperature, by roughly 15 kJ/mol in 100 K, and these rates give no reliable activation energy."}, "known_errors": "These calculations missed their check against measurements, in every method. On 31 measured rates of molecules in water, ωB97M-V's barriers are 13 kJ/mol (17%) off on average, which is over a hundredfold in rate. It orders 49 of 53 clearly different pairs of molecules' rates rightly, but its differences are about as far off as the measured ones are large. Against 19 etch rates of Si, Ge and their compounds, each taken as one site's barrier, it's 27 kJ/mol (30%) off, and orders only 16 of 21 clear pairs rightly, so it doesn't predict selectivities. Its 22 activation energies are 30 kJ/mol (51%) too low on average. No molecule tested an oxidation, fluoride's attack on Si, or any bond of Si or Ge but Si–O, and nothing tested HfO₂, ZrO₂, a low-k film or any III–V compound but AlN. For Si–O bonds, ωB97M-V's barriers are 13 kJ/mol (19%) too high on average for four methylsiloxanes with H₃O⁺ and OH⁻, but 30 (30%) too low against six etch rates of silica. H₃O⁺ has to stay beside the bond, and one of its own few waters attacks, so its barrier is probably higher than in a bath. Water's own path also runs in such a bath, so a barrier above water's doesn't mean that this etchant slows the step. In our own tests, three new searches in place of the one, with an earlier and less thorough way of following them up, moved 102 barriers by 4 kJ/mol (6%) on average, 13 of them by over 10, and by at most 26. Converging and vibrating the structures again in a triple-zeta basis on every atom moved 21 smaller cases' barriers by 1.2 kJ/mol (1.4%) on average, and by at most 4. The forces leave out the grid's response. Adding it, on a finer grid, moved 34 structures' free energies by 0.3 kJ/mol on average (0.4% of a typical barrier), and by at most 3.", "separate_reactants": {"about": "The zero of every level is the cluster alone at 1 mol/L, and the etchant together with its waters at 1 mol/L, each in the continuum.", "cluster": {"centre": "Si2", "centre's_charge": 1.84, "centre's_neighbours": [{"atoms": "Si2–O4", "group": "O(Si), which leaves", "length_ang": 1.6, "bond_order": 0.76, "charge": -1.01, "hydrogen_bonds_accepted": 0}, {"atoms": "Si2–O1", "group": "OH", "length_ang": 1.621, "bond_order": 0.77, "charge": -0.91, "hydrogen_bonds_accepted": 0, "angle_from_the_leaving_atom": 110}, {"atoms": "Si2–O3", "group": "OH", "length_ang": 1.622, "bond_order": 0.77, "charge": -0.9, "hydrogen_bonds_accepted": 0, "angle_from_the_leaving_atom": 115}, {"atoms": "Si2–C6", "group": "C(F)(F)(F)", "length_ang": 1.93, "bond_order": 0.66, "charge": 0.55, "angle_from_the_leaving_atom": 106}], "highest_filled_eV": -11.307, "lowest_empty_eV": 0.701, "imaginary_modes_counted_as_real_per_cm": ["12i"]}, "etchant_with_its_waters": {"molecules": "H₃O⁺ + 3 H₂O", "highest_filled_eV": -12.24, "imaginary_modes_counted_as_real_per_cm": ["30i"]}}, "mechanism": "associative: the centre takes a new group, and the bond breaks afterwards", "lowest_path_found": [{"point": "the reactants' complex", "molecules": "Si₂CH₅O₃F₃ + H₃O⁺ + 3 H₂O", "energy_without_thermal_terms_by_ωB97M-V_kJ_per_mol": -42.0, "centre": "Si2", "centre's_charge": 1.79, "centre's_neighbours": [{"atoms": "Si2–O8", "group": "O(Si), which leaves", "length_ang": 1.609, "bond_order": 0.75, "charge": -1.01, "hydrogen_bonds_accepted": 0}, {"atoms": "Si2–O1", "group": "OH", "length_ang": 1.616, "bond_order": 0.81, "charge": -0.91, "hydrogen_bonds_accepted": 0, "angle_from_the_leaving_atom": 115}, {"atoms": "Si2–O3", "group": "OH", "length_ang": 1.628, "bond_order": 0.76, "charge": -0.9, "hydrogen_bonds_accepted": 1, "angle_from_the_leaving_atom": 109}, {"atoms": "Si2–C4", "group": "C(F)(F)(F)", "length_ang": 1.926, "bond_order": 0.69, "charge": 0.57, "angle_from_the_leaving_atom": 106}]}, {"point": "saddle 1", "what": "Between the two ends of its descents, Si2–O12 forms.", "unstable_mode_per_cm": "128i", "that_mode_mostly_changes": ["Si2–O12"], "free_energy_at_25_C_kJ_per_mol": {"ωB97M-V": 57.5, "PBE0-D3(BJ)": 60.5, "r²SCAN-D4": 57.8, "LC-ωPBE-D3(BJ)": 61.2, "ωB97M-V in C-PCM": 67.6}, "energy_without_thermal_terms_by_ωB97M-V_kJ_per_mol": -19.6, "centre": "Si2", "centre's_charge": 1.77, "centre's_neighbours": [{"atoms": "Si2–O8", "group": "O(Si), which leaves", "length_ang": 1.612, "bond_order": 0.73, "charge": -1.01, "hydrogen_bonds_accepted": 0}, {"atoms": "Si2–O1", "group": "OH", "length_ang": 1.631, "bond_order": 0.78, "charge": -0.89, "hydrogen_bonds_accepted": 0, "angle_from_the_leaving_atom": 122}, {"atoms": "Si2–O3", "group": "OH", "length_ang": 1.661, "bond_order": 0.69, "charge": -0.86, "hydrogen_bonds_accepted": 1, "angle_from_the_leaving_atom": 112}, {"atoms": "Si2–C4", "group": "C(F)(F)(F)", "length_ang": 1.95, "bond_order": 0.66, "charge": 0.56, "angle_from_the_leaving_atom": 99}, {"atoms": "Si2–O12", "group": "OH₂", "length_ang": 2.305, "bond_order": 0.2, "charge": -0.73, "hydrogen_bonds_accepted": 0, "angle_from_the_leaving_atom": 83}]}, {"point": "intermediate 1", "what": "an adduct", "molecules": "Si₂CH₇O₄F₃ + H₃O⁺ + 2 H₂O", "free_energy_at_25_C_kJ_per_mol": {"ωB97M-V": 52.7, "PBE0-D3(BJ)": 55.5, "r²SCAN-D4": 51.8, "LC-ωPBE-D3(BJ)": 55.3, "ωB97M-V in C-PCM": 67.4}, "energy_without_thermal_terms_by_ωB97M-V_kJ_per_mol": -26.0, "centre": "Si2", "centre's_charge": 1.76, "centre's_neighbours": [{"atoms": "Si2–O8", "group": "O(Si), which leaves", "length_ang": 1.628, "bond_order": 0.69, "charge": -1.02, "hydrogen_bonds_accepted": 0}, {"atoms": "Si2–O1", "group": "OH", "length_ang": 1.646, "bond_order": 0.76, "charge": -0.9, "hydrogen_bonds_accepted": 0, "angle_from_the_leaving_atom": 123}, {"atoms": "Si2–O3", "group": "OH", "length_ang": 1.679, "bond_order": 0.67, "charge": -0.86, "hydrogen_bonds_accepted": 1, "angle_from_the_leaving_atom": 114}, {"atoms": "Si2–C4", "group": "C(F)(F)(F)", "length_ang": 1.97, "bond_order": 0.64, "charge": 0.56, "angle_from_the_leaving_atom": 94}, {"atoms": "Si2–O12", "group": "OH₂", "length_ang": 2.009, "bond_order": 0.33, "charge": -0.69, "hydrogen_bonds_accepted": 0, "angle_from_the_leaving_atom": 86}]}, {"point": "saddle 2", "what": "Between the two ends of its descents, H25 moves from O12 to O8.", "unstable_mode_per_cm": "522i", "that_mode_mostly_changes": ["O8–H25", "O12–H25"], "free_energy_at_25_C_kJ_per_mol": {"ωB97M-V": 75.1, "PBE0-D3(BJ)": 76.9, "r²SCAN-D4": 67.3, "LC-ωPBE-D3(BJ)": 75.7, "ωB97M-V in C-PCM": 89.6}, "energy_without_thermal_terms_by_ωB97M-V_kJ_per_mol": 5.8, "centre": "Si2", "centre's_charge": 1.75, "centre's_neighbours": [{"atoms": "Si2–O8", "group": "O(Si), which leaves", "length_ang": 1.809, "bond_order": 0.47, "charge": -0.91, "hydrogen_bonds_accepted": 1}, {"atoms": "Si2–O1", "group": "OH", "length_ang": 1.657, "bond_order": 0.73, "charge": -0.9, "hydrogen_bonds_accepted": 0, "angle_from_the_leaving_atom": 92}, {"atoms": "Si2–O3", "group": "OH", "length_ang": 1.659, "bond_order": 0.71, "charge": -0.89, "hydrogen_bonds_accepted": 0, "angle_from_the_leaving_atom": 87}, {"atoms": "Si2–C4", "group": "C(F)(F)(F)", "length_ang": 1.99, "bond_order": 0.63, "charge": 0.56, "angle_from_the_leaving_atom": 177}, {"atoms": "Si2–O11", "group": "OH₂", "length_ang": 1.747, "bond_order": 0.54, "charge": -0.72, "hydrogen_bonds_accepted": 0, "angle_from_the_leaving_atom": 87}], "other_changing_bonds": [{"atoms": "O8–H25", "length_ang": 1.228, "bond_order": 0.39}, {"atoms": "O12–H25", "length_ang": 1.19, "bond_order": 0.43}], "other_imaginary_modes_counted_as_real_per_cm": ["36i"]}, {"point": "intermediate 2", "what": "an adduct", "molecules": "Si₂CH₈O₄F₃⁺ + 3 H₂O", "free_energy_at_25_C_kJ_per_mol": {"ωB97M-V": 74.3, "PBE0-D3(BJ)": 80.6, "r²SCAN-D4": 75.7, "LC-ωPBE-D3(BJ)": 78.8, "ωB97M-V in C-PCM": 73.3}, "energy_without_thermal_terms_by_ωB97M-V_kJ_per_mol": 1.0, "centre": "Si2", "centre's_charge": 1.75, "centre's_neighbours": [{"atoms": "Si2–O8", "group": "OH(Si), which leaves", "length_ang": 1.831, "bond_order": 0.43, "charge": -0.84, "hydrogen_bonds_accepted": 0}, {"atoms": "Si2–O1", "group": "OH", "length_ang": 1.636, "bond_order": 0.78, "charge": -0.9, "hydrogen_bonds_accepted": 0, "angle_from_the_leaving_atom": 90}, {"atoms": "Si2–O3", "group": "OH", "length_ang": 1.638, "bond_order": 0.76, "charge": -0.89, "hydrogen_bonds_accepted": 0, "angle_from_the_leaving_atom": 87}, {"atoms": "Si2–C4", "group": "C(F)(F)(F)", "length_ang": 1.95, "bond_order": 0.66, "charge": 0.56, "angle_from_the_leaving_atom": 93}, {"atoms": "Si2–O12", "group": "OH₂", "length_ang": 1.885, "bond_order": 0.42, "charge": -0.7, "hydrogen_bonds_accepted": 0, "angle_from_the_leaving_atom": 178}]}, {"point": "saddle 3", "what": "Between the two ends of its descents, Si2–O8 breaks and H23 moves from O11 to O12.", "unstable_mode_per_cm": "123i", "that_mode_mostly_changes": ["Si2–O8"], "free_energy_at_25_C_kJ_per_mol": {"ωB97M-V": 82.5, "PBE0-D3(BJ)": 85.8, "r²SCAN-D4": 80.0, "LC-ωPBE-D3(BJ)": 87.1, "ωB97M-V in C-PCM": 84.0}, "energy_without_thermal_terms_by_ωB97M-V_kJ_per_mol": 15.9, "centre": "Si2", "centre's_charge": 1.77, "centre's_neighbours": [{"atoms": "Si2–O8", "group": "OH(Si), which leaves", "length_ang": 2.311, "bond_order": 0.18, "charge": -0.85, "hydrogen_bonds_accepted": 0}, {"atoms": "Si2–O1", "group": "OH", "length_ang": 1.611, "bond_order": 0.8, "charge": -0.9, "hydrogen_bonds_accepted": 0, "angle_from_the_leaving_atom": 78}, {"atoms": "Si2–O3", "group": "OH", "length_ang": 1.625, "bond_order": 0.79, "charge": -0.89, "hydrogen_bonds_accepted": 0, "angle_from_the_leaving_atom": 84}, {"atoms": "Si2–C4", "group": "C(F)(F)(F)", "length_ang": 1.945, "bond_order": 0.67, "charge": 0.56, "angle_from_the_leaving_atom": 79}, {"atoms": "Si2–O11", "group": "OH₂", "length_ang": 1.713, "bond_order": 0.57, "charge": -0.75, "hydrogen_bonds_accepted": 0, "angle_from_the_leaving_atom": 179}], "other_changing_bonds": [{"atoms": "O11–H23", "length_ang": 1.078, "bond_order": 0.56}, {"atoms": "O12–H23", "length_ang": 1.387, "bond_order": 0.27}]}, {"point": "the products' complex", "molecules": "SiCH₃O₃F₃ + SiH₄O + H₃O⁺ + 2 H₂O", "energy_without_thermal_terms_by_ωB97M-V_kJ_per_mol": -14.6, "centre": "Si2", "centre's_charge": 1.83, "centre's_neighbours": [{"atoms": "Si2–O8", "group": "OH(Si), which leaves", "length_ang": 4.381, "bond_order": 0, "charge": -0.87, "hydrogen_bonds_accepted": 1}, {"atoms": "Si2–O1", "group": "OH", "length_ang": 1.618, "bond_order": 0.79, "charge": -0.9, "hydrogen_bonds_accepted": 0}, {"atoms": "Si2–O3", "group": "OH", "length_ang": 1.612, "bond_order": 0.8, "charge": -0.9, "hydrogen_bonds_accepted": 1}, {"atoms": "Si2–C4", "group": "C(F)(F)(F)", "length_ang": 1.932, "bond_order": 0.67, "charge": 0.55}, {"atoms": "Si2–O10", "group": "OH", "length_ang": 1.637, "bond_order": 0.72, "charge": -0.87, "hydrogen_bonds_accepted": 1}]}], "barrier": {"range_over_the_methods_kJ_per_mol": 9.6, "that_range_as_percent_of_ωB97M-V's_barrier": 12, "by_ωB97M-V_it_runs": "from the separate reactants to saddle 3", "its_parts_by_ωB97M-V_kJ_per_mol": {"energy_in_a_vacuum": -17.4, "the_continuum": 33.4, "zero_point_energy": 6.4, "thermal_enthalpy": -4.2, "minus_T_times_entropy": 64.4}, "the_same_rise_by_the_structures'_B3LYP-D4_kJ_per_mol": 90.9}, "rates": [{"celsius": 25, "barrier_by_ωB97M-V_kJ_per_mol": 82.5, "log10_of_the_rate_per_second_with_1_mol_per_L_of_etchant": {"ωB97M-V": -1.7, "PBE0-D3(BJ)": -2.2, "r²SCAN-D4": -1.2, "LC-ωPBE-D3(BJ)": -2.5, "ωB97M-V in C-PCM": -2.9}, "log10_of_the_dilute_rate_constant_from_the_separate_reactants_by_ωB97M-V_L_per_mol_s": -1.7}, {"celsius": 80, "barrier_by_ωB97M-V_kJ_per_mol": 94.0, "log10_of_the_rate_per_second_with_1_mol_per_L_of_etchant": {"ωB97M-V": -1.0, "PBE0-D3(BJ)": -1.5, "r²SCAN-D4": -0.7, "LC-ωPBE-D3(BJ)": -1.7, "ωB97M-V in C-PCM": -2.2}}, {"celsius": 160, "barrier_by_ωB97M-V_kJ_per_mol": 110.5, "log10_of_the_rate_per_second_with_1_mol_per_L_of_etchant": {"ωB97M-V": -0.4, "PBE0-D3(BJ)": -0.8, "r²SCAN-D4": -0.1, "LC-ωPBE-D3(BJ)": -0.9, "ωB97M-V in C-PCM": -1.5}}], "another_path": {"mechanism": "associative: the centre takes a new group, and the bond breaks afterwards", "points": ["the reactants' complex", {"point": "saddle 4", "what": "Between the two ends of its descents, Si2–O11 forms and H25 moves from O12 to O8.", "unstable_mode_per_cm": "347i", "that_mode_mostly_changes": ["O8–H25", "O12–H25"], "free_energy_at_25_C_kJ_per_mol": {"ωB97M-V": 83.0, "PBE0-D3(BJ)": 89.2, "r²SCAN-D4": 80.9, "LC-ωPBE-D3(BJ)": 87.6, "ωB97M-V in C-PCM": 88.6}, "energy_without_thermal_terms_by_ωB97M-V_kJ_per_mol": 18.3, "centre": "Si2", "centre's_charge": 1.74, "centre's_neighbours": [{"atoms": "Si2–O8", "group": "O(Si), which leaves", "length_ang": 1.764, "bond_order": 0.51, "charge": -0.92, "hydrogen_bonds_accepted": 1}, {"atoms": "Si2–O1", "group": "OH", "length_ang": 1.638, "bond_order": 0.76, "charge": -0.9, "hydrogen_bonds_accepted": 0, "angle_from_the_leaving_atom": 92}, {"atoms": "Si2–O3", "group": "OH", "length_ang": 1.628, "bond_order": 0.79, "charge": -0.91, "hydrogen_bonds_accepted": 0, "angle_from_the_leaving_atom": 92}, {"atoms": "Si2–C4", "group": "C(F)(F)(F)", "length_ang": 1.952, "bond_order": 0.66, "charge": 0.56, "angle_from_the_leaving_atom": 95}, {"atoms": "Si2–O11", "group": "OH₂", "length_ang": 2.0, "bond_order": 0.34, "charge": -0.69, "hydrogen_bonds_accepted": 0, "angle_from_the_leaving_atom": 179}], "other_changing_bonds": [{"atoms": "O8–H25", "length_ang": 1.245, "bond_order": 0.37}, {"atoms": "O12–H25", "length_ang": 1.174, "bond_order": 0.45}], "other_imaginary_modes_counted_as_real_per_cm": ["40i"]}, "intermediate 2", "saddle 3", "the products' complex"], "barrier_at_25_C_kJ_per_mol": {"ωB97M-V": 83.0, "PBE0-D3(BJ)": 89.2, "r²SCAN-D4": 80.9, "LC-ωPBE-D3(BJ)": 87.6, "ωB97M-V in C-PCM": 88.6}}, "net_reaction": {"about": "That bond's reaction with the neutral reagent, between separate molecules in the continuum with no explicit water, each at 1 mol/L but for water, which is pure. Against eight measured equilibria, ωB97M-V's net reactions are 28 kJ/mol (109%) too favourable for the four in which HF replaces a borate's OH, and 6 (47%) off on average for the rest.", "smiles": "O + O[Si](O)(O[SiH3])C(F)(F)F >> O[SiH3] + O[Si](O)(O)C(F)(F)F", "free_energy_at_25_C_kJ_per_mol": {"ωB97M-V": 2.9, "PBE0-D3(BJ)": 3.3, "r²SCAN-D4": 2.0, "LC-ωPBE-D3(BJ)": 5.0, "CCSD(T)": 5.6, "ωB97M-V in C-PCM": 3.1}, "energy_without_thermal_terms_by_ωB97M-V_kJ_per_mol": 18.4}, "other_saddles_or_held_points": {"about": "These are the structures' own B3LYP-D4 energies, with no thermal terms, above the reactants' complex. None is on the paths above.", "list": [{"between": ["the reactants' complex", "an adduct"], "is_a_saddle": true, "energy_kJ_per_mol": 53.7, "changing_bonds_ang": ["Si–O 2.31"]}, {"between": ["the products' complex", "an adduct"], "is_a_saddle": true, "energy_kJ_per_mol": 62.7, "changing_bonds_ang": ["Si–O 2.35", "O–H 1.14", "O–H 1.30"]}, {"between": ["intermediate 2", "an adduct"], "is_a_saddle": true, "energy_kJ_per_mol": 67.9, "changing_bonds_ang": ["O–H 1.20", "O–H 1.21"]}, {"between": ["intermediate 1", "an adduct"], "is_a_saddle": true, "energy_kJ_per_mol": 76.1, "changing_bonds_ang": ["O–H 1.26", "O–H 1.10", "O–H 1.34", "O–H 1.16"]}]}, "starts_in_the_search": 9711, "series": ["Si(OH)₂R–OSiH₃, in which what changes is the group R on the centre", "Si(CF₃)(OH)₂–OSiH₃ with each etchant"], "structures_ang": {"the separate cluster": ["O -0.672 -0.363 -1.924", "Si -0.582 0.366 -0.479", "O -1.922 1.242 -0.221", "O -0.262 -0.714 0.657", "Si 0.284 -2.109 1.356", "C 0.923 1.573 -0.490", "F 0.806 2.540 -1.439", "F 1.084 2.221 0.695", "F 2.100 0.939 -0.737", "H -1.003 0.104 -2.707", "H -2.069 1.717 0.612", "H -0.634 -2.454 2.463", "H 0.298 -3.188 0.341", "H 1.651 -1.873 1.873"], "the reactants' complex": ["O -1.341 -1.067 -0.710", "Si -0.543 0.205 -1.307", "O 1.078 0.089 -1.202", "C -1.012 0.239 -3.175", "F -0.375 1.236 -3.845", "F -2.341 0.431 -3.382", "F -0.690 -0.915 -3.819", "O -0.998 1.632 -0.720", "Si -1.538 2.644 0.472", "O 1.289 -1.077 2.025", "O 2.033 -2.256 -0.207", "O 1.825 1.281 1.247", "O -1.324 -1.201 2.005", "H -1.405 -1.190 0.271", "H 1.477 -0.788 -0.972", "H -1.716 1.872 1.724", "H -2.832 3.220 0.041", "H -0.541 3.719 0.667", "H 1.578 -1.621 1.225", "H 1.764 1.107 0.284", "H 0.279 -1.138 2.076", "H 2.979 -2.462 -0.282", "H 1.565 -3.068 -0.462", "H 2.735 1.576 1.409", "H 1.529 -0.095 1.789", "H -1.722 -1.961 2.460", "H -1.750 -0.413 2.385"], "saddle 1": ["O -0.797 2.887 0.721", "Si -0.144 1.392 0.760", "O 1.456 1.169 0.378", "C -0.044 1.285 2.704", "F 0.745 2.244 3.275", "F 0.460 0.093 3.142", "F -1.262 1.408 3.304", "O -1.031 0.074 0.486", "Si -2.321 -0.830 0.017", "O 1.993 -1.087 -0.867", "O 0.338 -0.767 -2.840", "O -0.303 1.612 -1.530", "O 1.144 -2.917 0.696", "H -1.065 3.267 -0.129", "H 2.131 1.386 1.042", "H -1.847 -2.218 -0.192", "H -2.885 -0.294 -1.243", "H -3.350 -0.803 1.082", "H 0.233 -3.168 0.467", "H 1.870 -0.214 -0.381", "H 1.375 -1.042 -1.672", "H -0.358 -1.439 -2.934", "H 0.737 -0.679 -3.721", "H 0.310 2.268 -1.898", "H -0.118 0.786 -2.033", "H 1.089 -2.580 1.606", "H 1.644 -1.832 -0.240"], "intermediate 1": ["O -0.759 2.933 0.656", "Si -0.135 1.410 0.604", "O 1.509 1.151 0.384", "C -0.115 1.296 2.570", "F 0.627 2.264 3.195", "F 0.388 0.111 3.038", "F -1.362 1.393 3.120", "O -1.047 0.075 0.409", "Si -2.361 -0.848 0.092", "O 2.048 -1.086 -0.886", "O 0.309 -0.690 -2.796", "O -0.198 1.570 -1.398", "O 1.194 -2.946 0.634", "H -1.038 3.362 -0.166", "H 2.089 1.209 1.160", "H -1.912 -2.256 -0.022", "H -2.991 -0.422 -1.181", "H -3.342 -0.724 1.196", "H 0.252 -3.120 0.464", "H 1.916 -0.215 -0.389", "H 1.425 -1.036 -1.680", "H -0.406 -1.344 -2.885", "H 0.644 -0.542 -3.696", "H 0.389 2.237 -1.793", "H -0.059 0.739 -1.928", "H 1.234 -2.678 1.567", "H 1.701 -1.842 -0.268"], "saddle 2": ["O 0.700 0.262 -2.229", "Si 0.730 -0.497 -0.756", "O 0.941 -2.126 -0.528", "C 2.671 -0.079 -0.631", "F 3.380 -0.689 -1.631", "F 3.269 -0.504 0.529", "F 2.987 1.246 -0.730", "O -1.049 -0.822 -0.809", "Si -1.821 -2.298 -0.547", "O -1.899 1.196 1.601", "O 0.426 0.488 0.655", "O -2.546 1.063 -0.987", "O 1.886 1.813 2.197", "H -0.132 0.236 -2.723", "H 1.820 -2.503 -0.383", "H -1.471 -3.272 -1.600", "H -1.517 -2.821 0.800", "H -3.262 -1.966 -0.637", "H -1.805 1.982 2.164", "H -2.191 1.777 -1.545", "H -2.379 0.543 2.137", "H -0.502 0.679 1.018", "H 1.106 1.015 1.253", "H -2.493 1.373 -0.044", "H -1.796 0.139 -0.974", "H 2.544 1.275 2.668", "H 2.403 2.493 1.733"], "intermediate 2": ["O 0.907 1.116 -0.737", "Si 0.042 -0.062 -0.001", "O 0.090 -1.683 -0.228", "C -1.196 0.565 1.369", "F -0.698 0.644 2.628", "F -1.672 1.810 1.084", "F -2.290 -0.245 1.458", "O 1.401 -0.283 1.207", "Si 2.002 -1.755 1.834", "O -2.052 -2.314 -1.887", "O 2.487 1.791 2.090", "O -1.388 0.126 -1.215", "O -0.746 2.120 -2.771", "H 0.505 1.599 -1.488", "H -0.573 -2.120 -0.802", "H 0.892 -2.508 2.444", "H 2.970 -1.316 2.860", "H 2.680 -2.513 0.767", "H -1.969 -2.624 -2.804", "H -1.319 0.841 -1.915", "H -2.872 -2.708 -1.545", "H 1.905 2.245 2.723", "H 2.641 2.434 1.378", "H 1.848 0.601 1.567", "H -1.788 -0.708 -1.598", "H -1.230 2.959 -2.700", "H -0.577 1.988 -3.718"], "saddle 3": ["O -0.047 1.236 0.112", "Si -0.528 -0.300 0.191", "O -1.501 -0.912 1.339", "C -0.758 -1.120 -1.558", "F -1.967 -1.721 -1.713", "F -0.636 -0.233 -2.577", "F 0.165 -2.090 -1.799", "O -2.452 0.762 -0.523", "Si -2.532 2.431 -0.768", "O 0.935 -3.482 1.551", "O 0.897 -1.105 0.697", "O 3.171 -0.373 0.093", "O 2.412 2.171 0.665", "H 0.858 1.555 0.370", "H -2.434 -0.651 1.346", "H -3.920 2.707 -1.207", "H -1.580 2.831 -1.823", "H -2.253 3.129 0.502", "H 0.493 -4.091 0.936", "H -3.240 0.239 -0.743", "H 0.458 -3.582 2.391", "H 0.885 -2.080 1.053", "H 1.893 -0.817 0.401", "H 3.369 -0.500 -0.850", "H 3.091 0.604 0.228", "H 2.641 2.934 0.110", "H 2.582 2.457 1.578"], "the products' complex": ["O 0.157 2.274 2.976", "Si 0.289 1.372 1.639", "O -0.089 -0.179 1.866", "C 2.101 1.469 0.976", "F 3.006 0.967 1.856", "F 2.488 2.745 0.714", "F 2.268 0.774 -0.180", "O -0.309 -1.059 -1.955", "Si 0.527 -0.819 -3.378", "O -0.679 2.015 0.486", "O -2.789 -0.948 1.219", "O 0.833 -2.077 0.261", "O -2.190 0.317 -0.906", "H 0.612 2.039 3.800", "H 0.281 -0.909 1.290", "H 1.742 -0.004 -3.139", "H 0.918 -2.122 -3.968", "H -0.409 -0.103 -4.272", "H -0.747 2.973 0.343", "H 0.150 -1.480 -1.178", "H -1.690 1.070 -0.478", "H -1.928 -0.813 1.667", "H -2.891 -1.910 1.132", "H 0.536 -2.975 0.486", "H 1.803 -2.125 0.231", "H -2.520 -0.254 -0.105", "H -1.472 -0.240 -1.383"], "saddle 4": ["O -1.485 -0.669 0.644", "Si -0.057 -0.120 0.057", "O 0.860 -0.684 -1.164", "C 0.488 1.626 0.738", "F -0.575 2.378 1.143", "F 1.334 1.591 1.798", "F 1.128 2.364 -0.215", "O 0.850 -1.050 1.250", "Si 0.320 -1.613 2.749", "O 0.784 0.165 -3.709", "O -1.121 0.911 -1.287", "O 3.064 -1.571 0.433", "O -3.503 1.074 -0.207", "H -2.326 -0.224 0.411", "H 0.763 -0.342 -2.091", "H -0.367 -0.520 3.468", "H 1.555 -2.013 3.459", "H -0.569 -2.780 2.576", "H -0.049 0.588 -3.975", "H 3.339 -2.479 0.657", "H 1.460 0.846 -3.855", "H -2.043 1.193 -1.032", "H -0.727 1.574 -1.877", "H 2.936 -1.545 -0.536", "H 2.000 -1.345 0.876", "H -4.304 0.859 -0.712", "H -3.756 1.789 0.400"]}, "run_times": ["search by a learned potential (OrbMol-v2) plus a model of solvation (27 atoms): 651 s on 32 vCPUs (AMD EPYC).", "convergence of saddles, with the descents to their ends, by B3LYP-D4 in C-PCM water, in PySCF, 9 runs (27 atoms): 350 to 1,464 s each on 8 vCPUs (AMD EPYC, Intel Xeon).", "relaxation of the lowest candidates by B3LYP-D4 in C-PCM water, in PySCF, 6 runs (27 atoms): 93 to 859 s each on 8 vCPUs (AMD EPYC, Intel Xeon).", "vibrations by B3LYP-D4 in C-PCM water, in PySCF, 8 runs (27 atoms): 502 to 842 s each on 32 vCPUs (AMD EPYC, Intel Xeon).", "def2-TZVPD single points in PySCF, in four functionals in SMD water, and in ωB97M-V also in C-PCM and a vacuum, 11 runs (27 atoms): 542 to 829 s each on 8 vCPUs (AMD EPYC, Intel Xeon).", "search by a learned potential (OrbMol-v2) plus a model of solvation, 3 runs (11 to 14 atoms): 41 to 310 s each on 16 vCPUs (AMD EPYC).", "relaxation of the lowest candidates by B3LYP-D4 in C-PCM water, in PySCF, 5 runs (3 to 14 atoms): 17 to 361 s each on 4 vCPUs (AMD EPYC).", "vibrations by B3LYP-D4 in C-PCM water, in PySCF (14 atoms): 152 s on 16 vCPUs (AMD EPYC).", "vibrations by B3LYP-D4 in C-PCM water, in PySCF, 4 runs (3 to 13 atoms): 7 to 277 s each on 4 vCPUs (AMD EPYC, Intel Xeon).", "search by a learned potential (OrbMol-v2) plus a model of solvation, 2 runs (3 to 6 atoms): 10 to 18 s each on 4 vCPUs (AMD EPYC).", "def2-TZVPD single points in PySCF, in four functionals in SMD water, and in ωB97M-V also in C-PCM and a vacuum, 5 runs (3 to 14 atoms): 18 to 242 s each on 4 vCPUs (AMD EPYC)."]}